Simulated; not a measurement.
{"formula": "RbGa3(SeO3)2F6", "space_group": "P6_3mc", "property": "elastic stiffness", "method": {"name": "r²SCAN, from the stresses under strains of about 1% with the atoms relaxed, at 0 K", "program": "dft", "known_error": "In our tests of r²SCAN on semiconductors and insulators without moments, the bulk modulus was typically 6% from the measured one (167 crystals), and the shear modulus 4%, mostly too high (57)."}, "notes": ["The constants are the independent ones, in Voigt's notation, with x along a and y in the plane of a and b.", "The first three moduli are a polycrystal's, as Hill's means of Reuss's and Voigt's bounds, and they give the sound speeds and the Debye temperature. The hydrostatic bulk modulus is a single crystal's, in the limit of zero pressure. The minimum conductivity is Cahill's estimate of what vibrations alone would carry in the same solid fully disordered, at high temperature, and isn't the crystal's.", "An elastically stable crystal can still have unstable vibrations.", "The remaining notes are on the crystal's structure and ground state.", "The gap in r²SCAN is typically 20 to 30% too narrow, by our tests."], "caution": "Some of these results are doubtful; see the notes after them.", "structure": {"cell": {"a": 7.181, "c": 11.737}, "sites": [["Rb", "2b", "1/3", "2/3", 0.0051], ["Ga", "6c", 0.1662, 0.8338, 0.305], ["Se", "2a", 0, 0, 0.0891], ["Se", "2b", "1/3", "2/3", 0.5224], ["O", "6c", 0.1244, 0.8756, 0.1507], ["O", "6c", 0.2092, 0.7908, 0.4615], ["F", "6c", 0.1283, 0.8717, 0.8457], ["F", "6c", 0.46, 0.54, 0.2679]], "relaxed_in": "r²SCAN", "starting_structure": "a measured one from the Crystallography Open Database"}, "values": {"bulk_modulus_GPa": 39.9, "shear_modulus_GPa": 25.7, "young_modulus_GPa": 63.5, "poisson_ratio": 0.23, "elastically_stable": true, "elastic_constants_GPa": {"C11": 124, "C12": 33.5, "C13": 14.6, "C33": 41.6, "C44": 14.1}, "density_g_per_cm3": 4.2, "hydrostatic_bulk_modulus_GPa": 33.6, "bulk_modulus_bounds_GPa": [33.6, 46.1], "shear_modulus_bounds_GPa": [21.6, 29.8], "universal_anisotropy_index": 2.3, "bulk_over_shear_modulus": 1.55, "young_moduli_along_x_y_z_GPa": [112, 112, 38.9], "linear_compressibilities_along_x_y_z_per_TPa": [4.4, 4.4, 20.9], "longitudinal_sound_speed_km_per_s": 4.2, "transverse_sound_speed_km_per_s": 2.47, "mean_sound_speed_km_per_s": 2.74, "debye_temperature_K": 334, "minimum_lattice_thermal_conductivity_W_per_m_K": 0.85}, "ground_state": {"method": "r²SCAN", "program": "dft", "energy_above_hull_meV_per_atom": 0, "magnetic_order": "none"}, "notes_on_the_results": {"notes": ["The crystal is so anisotropic that its polycrystal's moduli are only a rough guide."]}, "run_times": {"this_property": ["r²SCAN relaxation in a fixed cell for the elastic constants, 5 runs (36 atoms, 48 k-points): from 21 s (4 steps) to 56 s (5 steps) on 16 vCPUs (AMD EPYC), summing to 3.0 min."]}}